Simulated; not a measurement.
{"formula": "C37H28O4", "space_group": "I-4", "property": "orbital make-up of the electronic states", "method": {"name": "r²SCAN+rVV10, with Löwdin's projections of the states", "program": "our DFT code", "known_error": "In our tests on 61 crystals, our DFT code and VASP agreed within 0.05 eV on a centre and 1 point on a share nine times in ten, but another choice of orbitals often changes a share by 10 to 60% of itself, and typically moves a centre by 0.1 eV, or by 0.3 for an early metal's d and 0.7 for a metal's p."}, "notes": ["Our DFT code projects the states on free atoms' orbitals, made orthogonal by Löwdin's method, and our own script averages over energy, so counts and shares are approximate.", "A shell's centre is the mean energy of the middle 80% of its filled states, over all its element's atoms, and its marks are the means around their 10% and 90% points. Its count includes its share of the bonds, so a formally empty shell has one too.", "What a shell has below the lowest energy that is counted, as in the 2s bands of N, O and F, is left out, so its count can be short.", "Energies are from the valence-band top, and states are counted down to −12 eV. A shell may have gaps between its marks, so its centre is a mean and needn't be a level. Weight in a distant band can pull a mark far out, and the centre too.", "The shares of the highest filled and the lowest empty state are means over any states that are degenerate with them. Those within 0.3 eV can differ, since a flatter band nearby can outweigh that state.", "The rest of the states lies in shells that aren't named, such as most elements' outer s, or in no orbital, as between the atoms.", "The remaining notes are on the crystal's structure and ground state.", "In a crystal of molecules, the gap in r²SCAN+rVV10 was typically 35 to 45% narrower than by G₀W₀ in our tests."], "values": {"filled_shells": {"C 2p": {"electrons_per_atom": 2.8, "centre_eV": -4.77, "lower_mark_eV": -9.4, "upper_mark_eV": -1.1}, "H 1s": {"electrons_per_atom": 0.7, "centre_eV": -6.18, "lower_mark_eV": -9.7, "upper_mark_eV": -3.1}, "O 2p": {"electrons_per_atom": 4.2, "centre_eV": -4.79, "lower_mark_eV": -8.8, "upper_mark_eV": -1.2}}, "shares_within_0.3_eV_of_the_valence_band_top_percent": {"C 2p": 79, "O 2p": 18, "H 1s": 2, "the rest": 1}, "shares_within_0.3_eV_of_the_conduction_band_bottom_percent": {"C 2p": 89, "O 2p": 4, "H 1s": 2, "the rest": 6}, "shares_of_the_highest_filled_state_percent": {"C 2p": 76, "O 2p": 20, "H 1s": 3, "the rest": 1}, "shares_of_the_lowest_empty_state_percent": {"C 2p": 87, "O 2p": 6, "H 1s": 1, "the rest": 5}}, "structure": {"cell": {"a": 12.924, "c": 8.466}, "sites": [["C", "2a", 0, 0, 0], ["C", "8g", 0.0244, 0.3234, 0.1485], ["C", "8g", 0.0119, 0.9042, 0.8961], ["C", "8g", 0.0152, 0.2633, 0.6881], ["C", "8g", 0.0364, 0.3487, 0.5946], ["C", "8g", 0.0522, 0.6542, 0.0742], ["C", "8g", 0.0891, 0.1852, 0.7036], ["C", "8g", 0.1311, 0.3581, 0.5152], ["C", "8g", 0.1826, 0.1915, 0.6205], ["C", "8g", 0.2035, 0.2771, 0.5281], ["H", "8g", 0.0213, 0.591, 0.5822], ["H", "8g", 0.017, 0.8345, 0.9685], ["H", "8g", 0.0583, 0.7412, 0.7487], ["H", "8g", 0.0905, 0.305, 0.2179], ["H", "8g", 0.0817, 0.9116, 0.8236], ["H", "8g", 0.1287, 0.7623, 0.3682], ["H", "8g", 0.2174, 0.7765, 0.0346], ["O", "8g", 0.0776, 0.1011, 0.7968]], "relaxed_in": "r²SCAN+rVV10", "starting_structure": "a measured one from the Crystallography Open Database"}, "ground_state": {"method": "r²SCAN+rVV10", "program": "our DFT code", "energy_above_hull_meV_per_atom": 323, "magnetic_order": "none"}, "notes_on_the_results": {"notes": ["The remaining notes are on the crystal's structure and ground state.", "Its volume ends 7% smaller than in the measured structure from which it began. The calculation leaves out thermal and zero-point expansion."]}, "run_times": {"this_property": ["Our DFT code, r²SCAN+rVV10 single point with density of states (69 atoms, 4×4×4 k-mesh, 8×8×8 k-mesh for the density of states): 3.3 min on 16 vCPUs (AMD EPYC)."]}}